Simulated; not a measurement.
{"formula": "Ca2N", "space_group": "R-3m", "property": "formation and cohesive energy", "units": {"formation energy": "eV per atom", "cohesive energy": "eV per atom"}, "notes": ["The measured volume is a single paper's, mostly at room temperature, and other papers' can differ from it by 1 or 2%.", "These energies are for 0 K, without zero-point motion, and without spin–orbit coupling unless their method names it.", "The starting structure is a measured one from the Crystallography Open Database, with 3 atoms in the primitive cell.", "A method without structure_from relaxed the crystal itself. Its time sums all of its runs on this crystal, with any search of magnetic orders. A method with structure_from starts from that ground state, whose runs its time leaves out, and so does one with relaxed_again_from, which then relaxes the crystal by its own method. Runs on elements and free atoms, which many crystals share, are mostly left out too. Machines differ, so like runs' times can differ severalfold. K-points are counted before symmetry."], "calculated": {"the local density approximation": [{"method": "LDA", "program": "our DFT code", "notes": ["Its PAW files were made for PBE, and in tests two programs' LDA formation energies typically differed by 0.01 eV per atom, and by 0.02 in oxides."], "values": {"formation energy": -1.011}, "volume_above_measured_percent": -7.5, "vCPU_hours": 0.073, "longest_run": "Our DFT code, LDA relaxation (3 atoms, 4,000 k-points, 5 steps): 10 s on 16 vCPUs (AMD EPYC)"}], "GGAs": [{"method": "AM05", "program": "VASP 6.6.1", "notes": ["H₂ and N₂ may have been run in smaller boxes in this functional, which moves their energies by about 4 and 3 meV per atom."], "values": {"formation energy": -0.756}, "volume_above_measured_percent": -2.7}, {"method": "BLYP", "program": "our DFT code", "values": {"formation energy": -0.848}, "volume_above_measured_percent": 2.6, "vCPU_hours": 0.041, "longest_run": "Our DFT code, BLYP relaxation (3 atoms, 2,916 k-points, 5 steps): 12 s on 4 vCPUs (AMD EPYC)"}, {"method": "PBE", "program": "our DFT code", "values": {"formation energy": -0.747}, "volume_above_measured_percent": 0.2, "vCPU_hours": 0.046, "longest_run": "Our DFT code, PBE relaxation (3 atoms, 2,916 k-points, 5 steps): 11 s on 4 vCPUs (AMD EPYC)"}, {"method": "PBEsol", "program": "our DFT code", "values": {"formation energy": -0.84}, "volume_above_measured_percent": -3.4, "vCPU_hours": 0.042, "longest_run": "Our DFT code, PBEsol relaxation (3 atoms, 3,200 k-points, 5 steps): 13 s on 4 vCPUs (AMD EPYC)"}, {"method": "revPBE", "program": "our DFT code", "values": {"formation energy": -0.642}, "volume_above_measured_percent": 3.2, "vCPU_hours": 0.059, "longest_run": "Our DFT code, revPBE relaxation (3 atoms, 2,916 k-points, 5 steps): 22 s on 4 vCPUs (AMD EPYC)"}, {"method": "RPBE", "program": "our DFT code", "values": {"formation energy": -0.623}, "volume_above_measured_percent": 4.2, "vCPU_hours": 0.057, "longest_run": "Our DFT code, RPBE relaxation (3 atoms, 2,916 k-points, 5 steps): 19 s on 4 vCPUs (AMD EPYC)"}], "GGAs with dispersion forces": [{"method": "BEEF-vdW", "program": "VASP 6.6.1", "values": {"formation energy": -0.763}, "volume_above_measured_percent": 1.0}, {"method": "optB86b-vdW", "program": "VASP 6.6.1", "values": {"formation energy": -0.911}, "volume_above_measured_percent": -3.2}, {"method": "optB88-vdW", "program": "VASP 6.6.1", "values": {"formation energy": -0.967}, "volume_above_measured_percent": -2.9}, {"method": "PBE+D3", "program": "our DFT code", "values": {"formation energy": -0.833}, "volume_above_measured_percent": -4.5, "vCPU_hours": 0.071, "longest_run": "Our DFT code, PBE+D3 relaxation (3 atoms, 4,000 k-points, 5 steps): 8 s on 16 vCPUs (AMD EPYC)"}, {"method": "rev-vdW-DF2", "program": "VASP 6.6.1", "values": {"formation energy": -0.898}, "volume_above_measured_percent": -2.9}, {"method": "revPBE+D3", "program": "our DFT code", "values": {"formation energy": -0.809}, "volume_above_measured_percent": -5.5, "vCPU_hours": 0.079, "longest_run": "Our DFT code, revPBE+D3 relaxation (3 atoms, 4,000 k-points, 5 steps): 11 s on 16 vCPUs (AMD EPYC)"}, {"method": "rVV10", "program": "VASP 6.6.1", "values": {"formation energy": -0.869}, "volume_above_measured_percent": -1.2}, {"method": "vdW-DF-cx", "program": "VASP 6.6.1", "values": {"formation energy": -0.891}, "volume_above_measured_percent": -3.3}, {"method": "vdW-DF2", "program": "VASP 6.6.1", "values": {"formation energy": -0.937}, "volume_above_measured_percent": 1.7}, {"method": "vdW-DF3-opt2", "program": "VASP 6.6.1", "values": {"formation energy": -0.921}, "volume_above_measured_percent": -3.6}], "meta-GGAs": [{"method": "LAK", "program": "VASP 6.6.1", "values": {"formation energy": -0.819}, "volume_above_measured_percent": 1.0}, {"method": "MS2", "program": "VASP 6.6.1", "values": {"formation energy": -0.769}, "volume_above_measured_percent": -0.7}, {"method": "OFR2", "program": "VASP 6.6.1", "notes": ["In our tests this functional took one or more elements, which it isn't run on, to energies that seem too low by over 0.1 eV per atom. A compound could do the same."], "values": {"formation energy": -0.846}, "volume_above_measured_percent": -2.7}, {"method": "revTPSS", "program": "VASP 6.6.1", "notes": ["In our tests this functional took one or more elements, which it isn't run on, to energies that seem too low by over 0.1 eV per atom. A compound could do the same."], "values": {"formation energy": -0.797}, "volume_above_measured_percent": -0.4}, {"method": "r²SCAN", "program": "our DFT code", "values": {"formation energy": -0.897, "cohesive energy": 3.88}, "volume_above_measured_percent": -0.2, "vCPU_hours": 0.074, "longest_run": "Our DFT code, r²SCAN relaxation (3 atoms, 578 k-points, spin-polarised, 6 steps): 10 s on 4 vCPUs (AMD EPYC)"}, {"method": "r²SCAN", "program": "VASP 6.6.1", "values": {"formation energy": -0.902, "cohesive energy": 3.89}, "volume_above_measured_percent": -0.4}, {"method": "r²SCAN+D3", "program": "our DFT code", "values": {"formation energy": -0.94}, "volume_above_measured_percent": -2.5, "vCPU_hours": 0.072, "longest_run": "Our DFT code, r²SCAN+D3 single point with band energies (3 atoms, 722 k-points, bands at 300 k-points): 12 s on 4 vCPUs (AMD EPYC)"}, {"method": "r²SCAN+D4", "program": "our DFT code", "values": {"formation energy": -0.904}, "volume_above_measured_percent": -1.1, "vCPU_hours": 0.088, "longest_run": "Our DFT code, r²SCAN+D4 relaxation (3 atoms, 578 k-points, spin-polarised, 6 steps): 12 s on 4 vCPUs (AMD EPYC)"}, {"method": "r²SCAN+rVV10", "program": "our DFT code", "values": {"formation energy": -0.931, "cohesive energy": 4.01}, "volume_above_measured_percent": -1.4, "vCPU_hours": 0.057, "longest_run": "Our DFT code, r²SCAN+rVV10 relaxation (3 atoms, 3,200 k-points, 5 steps): 24 s on 4 vCPUs (Intel Xeon 6975P-C)"}, {"method": "SCAN", "program": "VASP 6.6.1", "values": {"formation energy": -0.898}, "volume_above_measured_percent": -1.1}], "hybrid functionals": [{"method": "B3LYP", "program": "our DFT code", "values": {"formation energy": -0.865}, "volume_above_measured_percent": 1.9, "vCPU_hours": 0.57, "longest_run": "Our DFT code, B3LYP relaxation (3 atoms, 432 k-points, 5 steps): 1.9 min on 16 vCPUs (AMD EPYC)"}, {"method": "HSE06+D3", "program": "our DFT code", "values": {"formation energy": -0.834}, "volume_above_measured_percent": -6.1, "vCPU_hours": 0.65, "longest_run": "Our DFT code, HSE06+D3 relaxation (3 atoms, 432 k-points, 7 steps): 2.2 min on 16 vCPUs (AMD EPYC)"}, {"method": "HSEsol", "program": "our DFT code", "values": {"formation energy": -0.81}, "volume_above_measured_percent": -2.3, "vCPU_hours": 0.77, "longest_run": "Our DFT code, HSEsol relaxation (3 atoms, 432 k-points, 6 steps): 2.6 min on 16 vCPUs (AMD EPYC)"}, {"method": "PBE0", "program": "our DFT code", "values": {"formation energy": -0.739}, "volume_above_measured_percent": 0.4, "vCPU_hours": 0.58, "longest_run": "Our DFT code, PBE0 relaxation (3 atoms, 432 k-points, 6 steps): 1.9 min on 16 vCPUs (AMD EPYC)"}, {"method": "r²SCAN0", "program": "our DFT code", "values": {"formation energy": -0.84}, "volume_above_measured_percent": 0.3, "vCPU_hours": 1.1, "longest_run": "Our DFT code, r²SCAN0 relaxation (3 atoms, 432 k-points, 6 steps): 3.7 min on 16 vCPUs (AMD EPYC)"}, {"method": "r²SCANh", "program": "our DFT code", "values": {"formation energy": -0.874}, "volume_above_measured_percent": 0.0, "vCPU_hours": 0.4, "longest_run": "Our DFT code, r²SCANh relaxation (3 atoms, 432 k-points, 4 steps): 72 s on 16 vCPUs (AMD EPYC)"}]}}